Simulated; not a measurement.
{"formula": "Rb2VSeS2", "space_group": "C2/m", "property": "Bader charges", "method": {"name": "r²SCAN+rVV10, with Bader's analysis of the density", "program": "our DFT code", "known_error": "In our tests on over 100 crystals, our DFT code's and VASP's mean charges of an element differed by 0.01 e in the median, and by about 0.3 e at most, in perchlorates, where our DFT code's match a calculation with all the electrons."}, "notes": ["A Bader charge is not an oxidation state: in a salt it's usually smaller, and in an alloy it also counts how the atoms share the space.", "Our own script averages the atoms' charges, and gives any maximum of the density on a bond between two like atoms of a non-metal or metalloid to those atoms."], "caution": "The crystal's structure or ground state is in some doubt; see the notes after the results.", "values": {"mean_charges_e": {"Rb": 0.82, "V": 1.46, "Se": -1.01, "S": -1.05}, "mean_basin_volumes_Å3": {"Rb": 28.7, "V": 10.6, "Se": 43.5, "S": 35.6}}, "structure": {"cell": {"a": 13.315, "b": 6.981, "c": 9.676, "beta": 125.57}, "sites": [["Rb", "4i", 0.0788, 0, 0.3572], ["Rb", "4i", 0.2846, 0, 0.1728], ["V", "4i", 0.3944, 0, 0.8372], ["Se", "4i", 0.3957, 0, 0.6029], ["S", "4g", 0, 0.2482, 0], ["S", "4i", 0.2115, 0, 0.7766]], "relaxed_in": "r²SCAN+rVV10", "starting_structure": "a calculated one from the Open Quantum Materials Database"}, "ground_state": {"method": "r²SCAN+rVV10", "program": "our DFT code", "energy_above_hull_meV_per_atom": 3, "magnetic_order": "none"}, "notes_on_the_results": {"notes": ["The remaining notes are on the crystal's structure and ground state.", "At its size, the gap in r²SCAN+rVV10 is typically 20 to 40% too narrow, by our tests, and can be under half the real one."]}, "run_times": {"this_property": ["Our DFT code, r²SCAN+rVV10 single point with Bader charges (12 atoms, 120 k-points): 10 s on 16 vCPUs (AMD EPYC)."]}}